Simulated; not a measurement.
{"formula": "FePt3", "space_group": "Pm-3m", "property": "optical response and colour of a metal", "method": {"name": "r²SCAN", "program": "dft", "known_error": "In our tests on 21 metals, its reflectance near 633 nm missed the measured one by 4 percentage points in the median, but by 19 to 28 in copper, TiN and AuAl₂, and in an earlier test by 38 in VN."}, "notes": ["The spectrum is that of independent particles, without local fields or spin–orbit coupling. The free electrons' damping isn't calculated, but taken as 0.1 eV. The transitions between bands are smeared by 0.1 eV, and their lifetimes, which would smooth peaks and dips, are left out.", "A reflectance is a flat surface's at normal incidence, and the colour is that of its mirror reflection in daylight. They and ε are means over polarisations. The film is free-standing and has that mean ε, and the sunlight is AM1.5G. The sphere is far smaller than the wavelength, and a value for a range is a mean over photon energy.", "These are the figures of the magnetic order that is given, and can change much with that order. The plasma energy and colour can be far off if the moments are false. Its magnetic order, with its orbitals, has less symmetry than the structure, and so adds to any difference between polarisations. Domains, or warmth, would average that part out.", "The lowest plasmon is taken as the first energy at which ε₁ rises through zero with an ε₂ under 2, or under 5 if that zero is sharp.", "The remaining notes are on the crystal's structure and ground state.", "A non-collinear magnetic order, of which none was calculated, may be lower.", "r²SCAN can give a metal moments that are too large, or that the real one lacks, and can choose the wrong order."], "caution": "The crystal's structure or ground state is in some doubt; see the notes after the results.", "values": {"unscreened_plasma_energy_of_free_electrons_eV": 4.28, "lowest_plasmon_eV": null, "interband_onset_eV": null, "reflectance_percent": {"450 nm": 70, "550 nm": 70, "633 nm": 73, "650 nm": 73}, "permittivity_at_633_nm": {"ε1": -19, "ε2": 42}, "interband_ε2": {"0.5 eV": 32, "0.75 eV": 70, "1 eV": 81, "1.25 eV": 68, "1.5 eV": 67, "2 eV": 39, "3 eV": 17, "5 eV": 5.3}, "plasmonic_quality_−ε1/ε2_at_633_nm": 0.46, "colour_CIELAB": {"L*": 87, "a*": 1, "b*": 1, "C*": 2}, "sunlight_absorbed_by_an_opaque_piece_percent": 29, "daylight_through_a_10_nm_film_percent": 11, "width_of_hyperbolic_range_eV": null, "absorption_of_a_small_sphere_in_water_um2_per_um3": {"400 to 700 nm": 8.8, "700 to 1350 nm": 2.1}, "mean_interband_ε2_from_800_to_2500_nm": 67}, "structure": {"cell": {"a": 3.884}, "sites": [["Fe", "1a", 0, 0, 0], ["Pt", "3c", 0, 0.5, 0.5]], "relaxed_in": "r²SCAN", "starting_structure": "a measured one from the Crystallography Open Database"}, "ground_state": {"method": "r²SCAN", "program": "dft", "energy_above_hull_meV_per_atom": 0, "magnetic_order": "antiferromagnetic"}, "notes_on_the_results": {"notes": ["The free electrons' plasma energy is 4.28 eV (4.4 along a, 4.4 along b and 4.0 along c). The mean ε₁ first rises through zero at 0.45 eV, but with an ε₂ of 45 that is too damped to count as a plasmon. The mean ε has no plasmon up to 24 eV.", "Up to 8 eV, the mean ε₂ of the transitions between bands has a local peak of 81 at 1.0 eV. It is already over 1 at 0.3 eV, the lowest energy that is looked at, so no onset is given.", "At 633 nm, depending on the polarisation, the reflectance runs from 72 to 75%, a contrast of 3 points.", "The absorption of a small sphere of it in water has no strong, clear peak between 0.5 and 5 eV, but rises to 101 μm² per μm³ by 5 eV. The sphere's plasmon needs ε₁ near −3.5 and a small ε₂.", "From 1.41 eV to 1.59 eV, ε₁ is negative for one polarisation and positive for another, and that is the widest of several such stretches. But to count as hyperbolic it has to be larger in size than ε₂ in both, and no such range is 0.05 eV wide. Within that stretch it comes nearest at 1.51 eV, where ε is −9.6 + 67i along a and 10 + 70i along c.", "The order of its spins splits polarisations that the structure makes alike, so its contrast between polarisations and any hyperbolic range may owe something to that order, and aren't given as values.", "The remaining notes are on the crystal's structure and ground state.", "Learned potentials relaxed some other structures of this formula and put them higher, and DFT didn't calculate them, so one may still be lower.", "In its magnetic order, a distortion strains the crystal by up to 0.8%, which is averaged out in the structure that is given."]}, "run_times": {"this_property": ["r²SCAN single point with independent-particle optics (8 atoms, 1,728 k-points, 77 empty bands, spin-polarised): 6.8 min on 16 vCPUs (AMD EPYC)."]}}